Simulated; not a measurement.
{"formula": "LaMgSn", "space_group": "P4/nmm", "property": "orbital make-up of the electronic states", "method": {"name": "r²SCAN, with Löwdin's projections of the states", "program": "our DFT code", "known_error": "In our tests on 61 crystals, our DFT code and VASP agreed within 0.05 eV on a centre and 1 point on a share nine times in ten, but another choice of orbitals often changes a share by 10 to 60% of itself, and typically moves a centre by 0.1 eV, or by 0.3 for an early metal's d and 0.7 for a metal's p."}, "notes": ["Our DFT code projects the states on free atoms' orbitals, made orthogonal by Löwdin's method, and our own script averages over energy, so counts and shares are approximate.", "A shell's centre is the mean energy of the middle 80% of its filled states, over all its element's atoms, and its marks are the means around their 10% and 90% points. Its count includes its share of the bonds, so a formally empty shell has one too.", "Energies are from the Fermi level, and states are counted down to −12 eV, or −17 for La 5d, Sn 5s and Sn 5p. A shell may have gaps between its marks, so its centre is a mean and needn't be a level. Weight in a distant band can pull a mark far out, and the centre too.", "Densities of states are of both spins, and are converged to about 5%, except beside narrow peaks and in dips. Those at the Fermi level are averaged over about 0.1 eV, so beside a steep edge they take in its tail.", "The rest of the states lies in shells that aren't named, such as most elements' outer s, or in no orbital, as between the atoms. Most metals' empty p shells aren't projected on, so their neighbours' counts and shares take in part of that weight.", "The d shell of La is wide enough to take in part of the neighbours' states, so its weight in the filled states and at the Fermi level can be too high.", "The f shell of La is empty in the free atom, so its count is mixed in from other states, and its weight in the filled states and at the Fermi level depends much on the projection.", "These states are calculated without spin–orbit coupling, which would split Sn 5p.", "The remaining notes are on the crystal's structure and ground state.", "r²SCAN can give a metal moments that are too large, or that the real one lacks, and can choose the wrong order."], "structure": {"origin_choice": 2, "cell": {"a": 4.581, "c": 8.151}, "sites": [["La", "2c", 0.25, 0.25, 0.3506], ["Mg", "2a", 0.75, 0.25, 0], ["Sn", "2c", 0.25, 0.25, 0.7683]], "relaxed_in": "r²SCAN", "starting_structure": "a calculated one from the Alexandria database"}, "values": {"filled_shells": {"La 5d": {"electrons_per_atom": 2.3, "centre_eV": -1.97, "lower_mark_eV": -5.7, "upper_mark_eV": -0.6}, "La 4f": {"electrons_per_atom": 0.1, "centre_eV": -1.59, "lower_mark_eV": -4.0, "upper_mark_eV": -0.4}, "Sn 5s": {"electrons_per_atom": 1.5, "centre_eV": -7.86, "lower_mark_eV": -8.5, "upper_mark_eV": -5.6}, "Sn 5p": {"electrons_per_atom": 3.6, "centre_eV": -2.47, "lower_mark_eV": -4.1, "upper_mark_eV": -1.4}}, "states_at_the_fermi_level_per_eV_per_atom": 0.36, "mean_states_per_eV_per_atom_in_ranges_from_the_fermi_level": {"−1.5 to 0 eV": 0.34, "−0.3 to 0 eV": 0.19, "0 to 0.3 eV": 0.88, "0 to 1.5 eV": 1.32}, "shares_at_the_fermi_level_percent": {"La 5d": 69, "Sn 5p": 5, "La 4f": 5, "Sn 5s": 2, "the rest": 19}, "states_at_the_fermi_level_per_eV_per_atom_of_its_element": {"La 5d": 0.75, "La 4f": 0.051, "Sn 5s": 0.019, "Sn 5p": 0.056}}, "ground_state": {"method": "r²SCAN", "program": "our DFT code", "energy_above_hull_meV_per_atom": 16, "magnetic_order": "ferromagnetic"}, "notes_on_the_results": {"notes": ["Within 1.5 eV of the Fermi level the density of states, per eV and atom and averaged over about 0.1 eV, is highest (4.49) at the upper end of that range. Within 1.5 eV of the Fermi level it is lowest (0.17) at −0.25 eV.", "The remaining notes are on the crystal's structure and ground state.", "The crystal lies 16 meV per atom above another structure of this formula, one built by analogy with a form of PrMgSn, in space group I4/mmm."]}, "run_times": {"this_property": ["Our DFT code, r²SCAN single point with density of states (6 atoms, 320 k-points, 1,568-point k-mesh for the density of states, spin-polarised): 13 s on 16 vCPUs (AMD EPYC)."]}}